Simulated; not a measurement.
{"formula": "RhPt3Sn2", "space_group": "Pmc2_1", "property": "Bader charges", "method": {"name": "r²SCAN, with Bader's analysis of the density", "program": "our DFT code", "known_error": "In our tests on over 100 crystals, our DFT code's and VASP's mean charges of an element differed by 0.01 e in the median, and by about 0.3 e at most, in perchlorates, where our DFT code's match a calculation with all the electrons."}, "notes": ["Sites are numbered by element in the order of the structure's list, and are given only where an element's atoms differ by 0.05 e or more.", "A Bader charge is not an oxidation state: in a salt it's usually smaller, and in an alloy it also counts how the atoms share the space.", "Our own script averages the atoms' charges, and gives any maximum of the density on a bond between two like atoms of a non-metal or metalloid to those atoms.", "Electrons between the atoms, as in an electride, count as an atom's unless the density has a maximum there.", "The values leave out spin–orbit coupling."], "values": {"mean_charges_e": {"Rh": -0.35, "Pt": -0.58, "Sn": 1.05}, "charges_of_unlike_sites_e": {"Pt1": -0.54, "Pt2": -0.66, "Pt3": -0.55, "Sn1": 1.09, "Sn2": 1.01}, "mean_basin_volumes_Å3": {"Rh": 16.8, "Pt": 18.5, "Sn": 14.5}}, "structure": {"cell": {"a": 4.004, "b": 8.431, "c": 6.004}, "sites": [["Rh", "2a", 0, 0.0387, 0], ["Pt", "2a", 0, 0.3335, 0.4525], ["Pt", "2b", 0.5, 0.171, 0.709], ["Pt", "2b", 0.5, 0.4573, 0.1679], ["Sn", "2a", 0, 0.3447, 0.8997], ["Sn", "2b", 0.5, 0.1424, 0.2673]], "relaxed_in": "r²SCAN", "starting_structure": "a calculated one from the Alexandria database"}, "ground_state": {"method": "r²SCAN", "program": "our DFT code", "energy_above_hull_meV_per_atom": 77, "magnetic_order": "none"}, "run_times": {"this_property": ["Our DFT code, r²SCAN single point with Bader charges (12 atoms, 420 k-points): 2.5 min on 4 vCPUs (Intel Xeon)."]}}